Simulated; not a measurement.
{"material": "amorphous La₄₆Hf₃₈Si₁₆ oxynitride with 6% N", "family": "amorphous high-κ oxides", "design": {"base": "La", "second": "Hf", "second_percent": 38, "third": "Si", "third_percent": 16, "fourth": null, "fourth_percent": 0, "nitrogen": 6}, "nominal_atomic_percent": {"Hf": 13.98, "La": 16.92, "N": 3.79, "O": 59.42, "Si": 5.89}, "method": "One cell of this glass, which learned potentials quenched from the melt and DFT then relaxed. One cell's values scatter about the glass's. Springs kept the hot anions from pairing. So fast a quench leaves more disorder than a real glass has, and the composition may really crystallise or unmix. VASP then calculated the cells in r²SCAN+rVV10 at one k-point, without spin. A cell counts as relaxed if no force is over 0.15 eV/Å. A learned potential proposes how the ions follow a strain or a field, and directions in which it slides are pinned. That can leave one cell's modulus a fifth too high. The moduli are Voigt's averages, an upper bound. Neighbours are counted within 1.32 times the cation's usual distance to its three nearest anions, and their means are over the cations. The mean bond length averages each kind of bond's median. The formation energy is from the elements' crystals and molecules, whose runs had their own cutoff and k-meshes, with no correction. The electrons' responses are plain r²SCAN's. The spectrum is of independent electrons on a finer mesh, with the empty bands raised by HSE06's shift. Tauc's line is fitted where α is 30,000 to 200,000 per cm, and no gap is given where it ends well below the cells' lowest transitions. The index is at 633 nm, from ε∞ in a finite field, with that spectrum's dispersion.", "check_against_measurements": {"summary": "Against measurements on dense films and bulk glasses of oxides and oxynitrides, this method's mean error, and its root-mean-square error in a change, were: density 1% low and 5% (45 cases); Young's modulus 18% low and 21% (29 cases); index 1% high and 3% (34 cases); dielectric constant κ 3% low and 37% (76 cases); Tauc gap 13% low and 23% (31 cases, and 1 with no value). Over amorphous materials of all sorts, they were 1% high and 2% for 50 bond lengths, and 1% high and 13% for 53 coordination numbers. No formation energy or thermal conductivity was compared.", "properties": {"density": {"bar": "met", "least_change_taken_as_resolved": "12%"}, "Young's modulus": {"bar": "missed, with an error in a change of 21% (23% among films), against a bar of 11% and 64% for predicting no change", "least_change_taken_as_resolved": "26%"}, "refractive index": {"bar": "missed, with an error in a change of 4.1% among films, against a bar of 3.5% and 19% for predicting no change", "least_change_taken_as_resolved": "7%"}, "dielectric constant κ": {"bar": "missed, with an error in a change of 37% (45% among films), against a bar of 15% and 90% for predicting no change", "least_change_taken_as_resolved": "57%"}, "Tauc gap": {"bar": "missed, with an error in a change of 23%, against a bar of 9% and 39% for predicting no change", "least_change_taken_as_resolved": "26%"}, "mean bond length": {"bar": "missed, with an error in a change of 2.7% among films, against a bar of 2% and 22% for predicting no change", "least_change_taken_as_resolved": "4%"}, "mean coordination number": {"bar": "missed, with an error in a change of 13% (15% among films), against a bar of 10% and 69% for predicting no change", "least_change_taken_as_resolved": "17%"}}}, "known_limit": "In the comparison with measurements, five of nine films with much La or Zr had a calculated κ of 1.6 to 1.8 times the measured one, though two of LaLuO₃ had a third too little. So a rise in κ that comes from adding either may not be real.", "atoms_in_the_cell": {"Hf": 14, "La": 18, "N": 4, "O": 61, "Si": 6}, "density_g_per_cm3": 6.655, "youngs_modulus_gpa": 76.454, "mean_coordination": 5.947, "mean_bond_length_angstrom": 2.25, "formation_energy_ev_per_atom": -3.486, "static_dielectric_constant": 17.499, "refractive_index": 2.002, "tauc_gap_ev": 4.374, "bulk_modulus_gpa": 74.362, "shear_modulus_gpa": 28.771, "electronic_dielectric_constant": 3.884, "hse06_gap_between_levels_at_gamma_ev": 3.959, "failures": [], "structure_from_the_learned_potential": {"cubic_cell_side_angstrom": 11.607, "positions_angstrom": {"Hf": [[7.842, 9.929, 6.974], [9.428, 3.342, 2.876], [5.233, 7.132, 3.471], [0.704, 8.457, 3.584], [7.103, 2.899, 9.601], [9.661, 10.105, 1.231], [4.08, 2.982, 8.245], [1.815, 0.879, 8.936], [5.94, 11.577, 10.028], [1.181, 10.441, 6.431], [5.766, 3.361, 3.296], [1.108, 4.526, 7.854], [2.762, 6.58, 6.404], [6.534, 10.293, 3.899]], "La": [[7.543, 5.441, 1.077], [7.241, 0.929, 1.451], [2.301, 4.845, 3.471], [6.664, 1.534, 6.267], [4.557, 9.83, 7.002], [9.028, 7.541, 3.823], [1.108, 5.871, 0.285], [1.962, 8.87, 9.61], [3.416, 11.027, 1.383], [10.638, 7.52, 7.439], [2.526, 1.851, 5.242], [9.849, 0.138, 8.894], [9.732, 0.092, 4.452], [4.107, 3.109, 0.165], [5.244, 6.255, 8.925], [6.487, 8.982, 0.577], [10.098, 4.129, 10.021], [8.813, 4.259, 6.095]], "N": [[7.609, 3.242, 2.044], [4.789, 9.049, 4.346], [2.313, 9.713, 2.905], [2.956, 11.013, 5.401]], "O": [[5.749, 1.568, 8.586], [5.539, 10.663, 2.084], [9.68, 6.675, 9.475], [6.624, 8.18, 7.184], [1.159, 6.774, 2.55], [7.478, 10.927, 11.158], [4.967, 1.949, 1.922], [9.613, 2.457, 4.628], [4.649, 10.414, 10.972], [4.367, 7.812, 1.63], [5.197, 3.998, 9.66], [7.811, 4.529, 10.532], [4.393, 2.205, 6.479], [7.872, 3.077, 7.746], [3.124, 7.289, 10.872], [10.753, 4.389, 7.667], [0.19, 1.389, 10.132], [2.735, 10.849, 8.259], [6.683, 6.856, 4.845], [3.482, 4.963, 7.777], [11.09, 7.563, 4.924], [8.7, 0.187, 6.803], [8.724, 6.746, 6.241], [3.832, 3.216, 3.984], [5.653, 6.645, 11.317], [0.856, 4.579, 9.871], [9.228, 5.195, 3.409], [6.616, 5.563, 7.221], [0.064, 7.823, 10.814], [1.687, 4.851, 5.784], [1.209, 6.547, 7.753], [8.257, 9.559, 4.972], [11.596, 10.349, 4.893], [10.875, 3.138, 1.437], [2.201, 8.492, 5.353], [0.975, 2.46, 3.416], [6.486, 10.506, 8.452], [7.981, 9.85, 2.289], [8.855, 1.944, 9.986], [0.912, 0.983, 1.15], [9.098, 8.386, 0.018], [9.636, 0.329, 2.108], [10.72, 9.043, 2.468], [1.748, 11.126, 10.805], [6.985, 7.418, 2.315], [6.841, 3.435, 4.942], [3.319, 1.887, 9.852], [3.754, 6.296, 4.641], [10.172, 5.925, 0.262], [0.399, 0.406, 7.446], [7.197, 0.579, 3.867], [1.84, 3.476, 1.176], [5.512, 5.173, 2.591], [0.619, 9.172, 7.839], [6.205, 10.854, 5.863], [3.732, 7.741, 7.79], [6.133, 1.749, 11.082], [9.383, 9.51, 8.112], [2.025, 2.589, 7.735], [3.488, 5.37, 0.843], [10.759, 10.954, 11.29]], "Si": [[3.174, 9.635, 4.359], [10.103, 7.29, 10.913], [4.168, 6.771, 0.409], [0.427, 0.316, 11.352], [7.093, 6.847, 6.396], [0.718, 2.503, 1.824]]}}, "structure_relaxed_by_dft": {"cubic_cell_side_angstrom": 11.565, "positions_angstrom": {"Hf": [[7.789, 9.869, 6.93], [9.461, 3.266, 2.851], [5.232, 7.106, 3.455], [0.685, 8.412, 3.611], [7.08, 2.889, 9.583], [9.656, 10.081, 1.258], [4.075, 2.981, 8.206], [1.803, 0.875, 8.877], [5.843, 11.531, 9.948], [1.188, 10.408, 6.405], [5.775, 3.335, 3.311], [1.128, 4.542, 7.882], [2.751, 6.566, 6.387], [6.507, 10.282, 3.84]], "La": [[7.572, 5.425, 1.109], [7.224, 0.935, 1.39], [2.272, 4.83, 3.462], [6.655, 1.526, 6.246], [4.528, 9.796, 6.926], [9.003, 7.463, 3.857], [1.115, 5.868, 0.297], [1.991, 8.787, 9.524], [3.374, 10.896, 1.32], [10.59, 7.491, 7.478], [2.475, 1.865, 5.242], [9.766, 0.122, 8.87], [9.703, 0.072, 4.461], [4.093, 3.109, 0.183], [5.219, 6.251, 8.923], [6.484, 8.954, 0.536], [10.081, 4.048, 10.06], [8.857, 4.211, 6.098]], "N": [[7.628, 3.228, 2.047], [4.774, 9.036, 4.308], [2.27, 9.642, 2.872], [2.937, 11.018, 5.318]], "O": [[5.738, 1.598, 8.519], [5.501, 10.631, 2.02], [9.607, 6.652, 9.47], [6.576, 8.12, 7.158], [1.124, 6.731, 2.571], [7.401, 10.888, 11.018], [4.994, 1.972, 1.898], [9.569, 2.421, 4.64], [4.592, 10.277, 10.847], [4.364, 7.813, 1.619], [5.179, 3.997, 9.642], [7.803, 4.496, 10.533], [4.366, 2.198, 6.433], [7.934, 3.013, 7.755], [3.146, 7.202, 10.806], [10.734, 4.387, 7.691], [0.169, 1.406, 10.06], [2.725, 10.811, 8.167], [6.65, 6.775, 4.842], [3.472, 4.967, 7.761], [11.068, 7.522, 4.989], [8.68, 0.156, 6.766], [8.694, 6.7, 6.24], [3.808, 3.194, 3.94], [5.669, 6.597, 11.305], [0.886, 4.554, 9.888], [9.295, 5.129, 3.388], [6.592, 5.493, 7.244], [0.069, 7.811, 10.765], [1.663, 4.873, 5.791], [1.224, 6.574, 7.79], [8.225, 9.515, 4.921], [11.549, 10.294, 4.873], [10.814, 3.119, 1.286], [2.206, 8.497, 5.366], [0.836, 2.497, 3.376], [6.427, 10.504, 8.356], [7.938, 9.922, 2.23], [8.793, 1.893, 10.042], [0.929, 0.981, 1.109], [9.075, 8.383, 0.048], [9.647, 0.375, 2.126], [10.644, 8.982, 2.519], [1.7, 11.061, 10.697], [6.988, 7.455, 2.347], [6.831, 3.446, 4.968], [3.335, 1.838, 9.8], [3.728, 6.304, 4.613], [10.145, 5.914, 0.293], [0.432, 0.474, 7.336], [7.094, 0.629, 3.823], [1.838, 3.48, 1.174], [5.545, 5.151, 2.588], [0.556, 9.204, 7.848], [6.202, 10.81, 5.807], [3.716, 7.737, 7.785], [6.063, 1.726, 11.019], [9.292, 9.464, 8.126], [2.028, 2.617, 7.722], [3.476, 5.363, 0.919], [10.686, 10.929, 11.251]], "Si": [[3.159, 9.626, 4.307], [10.066, 7.274, 10.893], [4.174, 6.736, 0.427], [0.409, 0.32, 11.272], [7.06, 6.768, 6.396], [0.69, 2.504, 1.763]]}}, "run_times": ["melt and quench on the learned potential PET-MAD-S 1.6 (with VASP's single points, to correct its pressure), 6 runs (98 to 103 atoms): 4,159 to 6,564 s each on 4 vCPUs (Intel Xeon).", "r²SCAN+rVV10 relaxation in VASP, 6 runs (98 to 103 atoms): 462 to 8,015 s each on 16 vCPUs (AMD EPYC, Intel Xeon).", "r²SCAN response to a field in VASP, 4 runs (98 to 103 atoms): 1,988 to 4,349 s each on 16 vCPUs (AMD EPYC, Intel Xeon).", "r²SCAN+rVV10 force constants in VASP, 4 runs (98 to 103 atoms): 1,110 to 2,280 s each on 16 vCPUs (AMD EPYC).", "r²SCAN+rVV10 elastic constants in VASP, 6 runs (98 to 103 atoms): 1,207 to 3,556 s each on 16 vCPUs (AMD EPYC, Intel Xeon).", "HSE06 levels in VASP, 4 runs (98 to 103 atoms): 439 to 663 s each on 16 vCPUs (AMD EPYC, Intel Xeon).", "r²SCAN optical spectrum in VASP, 4 runs (98 to 103 atoms): 822 to 1,554 s each on 16 vCPUs (AMD EPYC, Intel Xeon)."]}